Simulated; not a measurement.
{"formula": "CsAl3P6O20", "space_group": "Aea2", "property": "Bader charges", "method": {"name": "r²SCAN, with Bader's analysis of the density", "program": "our DFT code", "known_error": "In our tests on over 100 crystals, our DFT code's and VASP's mean charges of an element differed by 0.01 e in the median, and by about 0.3 e at most, in perchlorates, where our DFT code's match a calculation with all the electrons."}, "notes": ["A Bader charge is not an oxidation state: in a salt it's usually smaller, and in an alloy it also counts how the atoms share the space.", "Our own script averages the atoms' charges, and gives any maximum of the density on a bond between two like atoms of a non-metal or metalloid to those atoms.", "The remaining notes are on the crystal's structure and ground state.", "The gap in r²SCAN is typically 20 to 30% too narrow, by our tests."], "values": {"mean_charges_e": {"Cs": 0.94, "Al": 2.63, "P": 3.91, "O": -1.61}, "mean_basin_volumes_Å3": {"Cs": 37.5, "Al": 3.3, "P": 2.8, "O": 16.5}}, "structure": {"cell": {"a": 12.223, "b": 13.335, "c": 10.058}, "sites": [["Cs", "4a", 0, 0, -0.0002], ["Al", "4a", 0, 0, 0.3801], ["Al", "8b", 0.2212, 0.2281, 0.5491], ["P", "8b", 0.0424, 0.3124, 0.0661], ["P", "8b", 0.1953, 0.3669, 0.2701], ["P", "8b", 0.2195, 0.0773, 0.3028], ["O", "8b", 0.0518, 0.4051, 0.9779], ["O", "8b", 0.0709, 0.2278, 0.5745], ["O", "8b", 0.0734, 0.352, 0.215], ["O", "8b", 0.1052, 0.035, 0.2703], ["O", "8b", 0.1257, 0.2344, 0.0292], ["O", "8b", 0.1961, 0.4841, 0.2975], ["O", "8b", 0.2018, 0.3152, 0.4005], ["O", "8b", 0.2216, 0.1126, 0.4446], ["O", "8b", 0.225, 0.3438, 0.6617], ["O", "8b", 0.2407, 0.1489, 0.7012]], "relaxed_in": "r²SCAN", "starting_structure": "a measured one from the Crystallography Open Database"}, "ground_state": {"method": "r²SCAN", "program": "our DFT code", "energy_above_hull_meV_per_atom": 4, "magnetic_order": "none"}, "notes_on_the_results": {"notes": ["The basins leave out 4% of the cell, where the density is under 0.001 electrons per bohr³."]}, "run_times": {"this_property": ["Our DFT code, r²SCAN single point with Bader charges (60 atoms, 48 k-points): 49 s on 16 vCPUs (AMD EPYC)."]}}